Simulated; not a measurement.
{"formula": "CaSe", "space_group": "Fm-3m", "property": "relaxed structure and ground state", "method": {"name": "optB86b-vdW", "program": "VASP 6.6.1", "in_general": "The crystal is relaxed with density functional theory in VASP, a plane-wave PAW code, using optB86b-vdW, a nonlocal van der Waals functional, with spin. DFT starts from a learned potential's guess (PET-MAD or PET-OMat) where that lies near the starting structure, and from the starting structure too where the guess goes far. A few collinear magnetic orders are tried wherever a moment survives, and the relaxation keeps the starting symmetry unless such an order lowers it. All this is at 0 K, for perfectly ordered crystals, without zero-point energy, spin–orbit coupling or a Hubbard U. VASP gives the energies, forces and stresses, and our own optimiser moves the atoms and the cell, with the stress corrected for the finite cutoff."}, "values": {"volume_Å3_per_atom": 25.66, "density_g_per_cm3": 3.85, "formation_energy_eV_per_atom": -2.122, "band_gap_eV": 2.0, "least_direct_gap_eV": 2.95, "magnetic_order": "none"}, "structure": {"cell": {"a": 5.899}, "sites": [["Ca", "4a", 0, 0, 0], ["Se", "4b", 0.5, 0.5, 0.5]], "relaxed_in": "optB86b-vdW", "starting_structure": "a measured one from the Crystallography Open Database", "before_relaxation": {"space_group": "Fm-3m", "cell": {"a": 5.91}, "sites": [["Ca", "4a", 0, 0, 0], ["Se", "4b", 0.5, 0.5, 0.5]]}}, "measured": ["Measured at an unlisted temperature: a = 5.910 Å (Wyckoff, Crystal Structures, volume 1, 1963; COD 9008607). That cell is probably in the old kX units, and so may be 0.2% too short. The relaxed volume is 0.6% smaller."], "notes_on_the_results": {"notes": ["Relaxed CaSe: space group Fm-3m, 2 atoms in the primitive cell, 25.66 Å³ per atom, 3.85 g/cm³", "Neighbours: Ca has 6 Se at 2.95 Å [CaSe₆ octahedron]. Se has 6 Ca at 2.95 Å.", "Formation energy: −2.122 eV per atom, from fcc Ca (space group Fm-3m) and trigonal Se (space group P3_121).", "Magnetism: no moments survive from a start with parallel spins.", "Band gap (optB86b-vdW): 2.00 eV, indirect, from Γ to X. The least direct gap is 2.95 eV, at X."]}, "run_times": {"this_calculation": ["The learned potential PET-MAD, first guess at the structure, which DFT may not use (2 atoms): 12 s on 4 vCPUs (Intel Xeon).", "VASP, optB86b-vdW single point, 2 runs (2 atoms): 8 s (5×5×5 k-mesh, spin-polarised, light settings) and 15 s (7×7×7 k-mesh) on 16 vCPUs (AMD EPYC).", "The learned potential PET-OMat, finite-difference Hessian to precondition DFT's relaxation (2 atoms): 12 s on 4 vCPUs (AMD EPYC).", "VASP, optB86b-vdW relaxation (2 atoms, 5×5×5 k-mesh, 3 steps): 19 s on 16 vCPUs (AMD EPYC).", "VASP, optB86b-vdW single point with band energies (2 atoms, 6×6×6 k-mesh, bands at 52 k-points): 14 s on 16 vCPUs (AMD EPYC).", "Together these used 17 vCPU-minutes."]}}